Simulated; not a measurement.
{"formula": "TiCoRhCu", "space_group": "Pmmm", "property": "magnetic ground state among collinear orders", "method": {"name": "r²SCAN", "program": "dft", "known_error": "On metals of V to Ni other than oxides and halides in our tests, it told rightly whether a magnet has a net moment or is an antiferromagnet in 82 of 96, made strong magnets' net moments 14% too large on average, and gave moments to 13 of 22 that have no magnetic order. Its competing phases and elements may have used any of our builds. Put on one zero, their energies agreed within 0.13 meV per atom in nine of ten, but about one magnetic run in fifty ended in another state."}, "notes": ["The moments are spins alone, and a site's is that within a sphere whose radius is about 0.4 of its atom's shortest bond.", "Moments that are too large can reverse the polarisation's sign, as they do in iron.", "r²SCAN puts the magnetic metals Cr, Fe and Co too low in energy beside many of their compounds, so one that has been made can seem unstable, most of all where that element is among its competing phases.", "In our tests r²SCAN made most magnetic metals' net moments too large, a few by over half. A weak moment can be several times too large, and even a large one may not be real."], "caution": "Some of these results are doubtful; see the notes after them.", "values": {"magnetic_order": "ferromagnetic", "kind_of_order_is_decided_in_this_method": true, "net_moment_μB_per_formula_unit": 0.84, "magnetisation_T": 0.19, "site_moments_μB": {"Ti": -0.41, "Co": 1.37, "Rh": 0.16}, "spin_polarisation_at_fermi_level_percent": -82, "list_of_orders": [{"order": "parallel spins", "energy_meV_per_magnetic_atom": 0}, {"order": "spins opposed in none of the Co–Co pairs at 3.51 Å, half at 3.78 Å and none at 3.83 Å", "energy_meV_per_magnetic_atom": 31}, {"order": "spins opposed in none of the Co–Co pairs at 3.51 Å, all at 3.78 Å and none at 3.83 Å", "energy_meV_per_magnetic_atom": 63}, {"order": "spins opposed in all of the Co–Co pairs at 3.51 Å, all at 3.78 Å and all at 3.83 Å", "energy_meV_per_magnetic_atom": 68}]}, "structure": {"cell": {"a": 3.51, "b": 3.775, "c": 3.833}, "sites": [["Ti", "1a", 0, 0, 0], ["Co", "1d", 0.5, 0, 0.5], ["Rh", "1f", 0.5, 0.5, 0], ["Cu", "1g", 0, 0.5, 0.5]], "relaxed_in": "r²SCAN", "starting_structure": "a calculated one from the Alexandria database"}, "ground_state": {"method": "r²SCAN", "program": "dft", "energy_above_hull_meV_per_atom": 63}, "notes_on_the_results": {"notes": ["By their coarse meshes of k-points, the list's energies can be several meV off.", "The polarisation is averaged over about 0.1 eV, and is negative since it favours the minority spin.", "The opposed moments on Ti are too small to count in the order's name, and over 0.5 μB they would make it ferrimagnetic.", "This is the lowest state found from 11 collinear starts. The list's distances and energies, per Co, are from rougher runs with fewer k-points, on the structure relaxed from parallel spins. With the two compared states relaxed and with the full k-points, the best other state of short period (spins opposed in none of the pairs at 3.51 Å, all at 3.78 Å and none at 3.83 Å) lies 59 meV per Co higher. An order that turns over less often, as with two layers up and two down, or unevenly, as with one spin in four, lies closer to parallel spins, at +31 meV per Co in the rougher runs, but isn't counted as the best other state. The list leaves out further states, from +75 up."]}}